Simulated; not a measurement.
{"material": "amorphous SiO₂/largely crystalline HfO₂ with an oxide layer of 75% B and 25% Pm", "family": "dipole layers between amorphous silica and largely crystalline hafnia", "design": {"dopant": "B", "codopant": "Pm", "share": 25}, "added_cations_1e14_per_cm2": {"B": 5.44, "Pm": 1.81}, "method": "Learned potentials made this structure. NEP89 quenched the two films, and PET-MAD relaxed them, and then, with every mass set to 25 u, melted the middle of the stack at 5000 K, held it at 3200 K for 4.5 ps, cooled it to 1400 K in 9 ps and then to 100 K, and relaxed it. r²SCAN in our DFT code at 500 eV (PAW, Γ point, dipole correction) then relaxed it for up to 12 steps, towards 0.12 eV/Å. Atoms tagged 0 stayed where the potentials put them, and those tagged 2 moved as one body. The undoped stacks' and crystalline oxides' values were calculated beforehand in our DFT code, with the same PAW files. A threshold shift is the vacuum step of a blank, which is the same stack with a layer of HfO₂, less this stack's. The learned potential is poor for open 4f shells, so it melted La in place of Pm, and only the DFT relaxation tells the two apart. There Pm is trivalent, with its 4f electrons held in the core, so their levels are left out of the gap.", "check_against_measurements": "This method missed its check: for six elements, differences between mean shifts were 0.32 V off, where 0.25 was allowed and predicting no change gives 0.44. That supports a large change's direction, and not its size. The other quantities are unchecked. No measured shift was compared for B. No measured shift was compared for Pm.", "limits": "There is no silicon channel, gate metal or fixed charge, and the layer was put at the interface by hand. The potentials have no explicit long-range electrostatics. PET-MAD's energies favour large dipoles more than r²SCAN's do, so it probably exaggerates differences between layers. The slab's free faces can set its gap. The melt's height is fixed by an assumed volume for each oxide, which the added thickness mostly repeats.", "note": "This is one small glass. Its step scatters from glass to glass by 0.6 to 1.2 V, depending on the layer, so only the mean of many is a prediction. A state's shares are as our DFT code divides it among the atoms, and another division would give other shares.", "caution": "Some of these results are doubtful; see the notes after them.", "zero_of_the_shifts": "The blank only adds HfO₂ to HfO₂, which should shift nothing, yet its vacuum step lies 0.26 ± 0.05 V from that of the stack with no layer, for an unknown cause. So the zero of these shifts is unsure by about that much, and those from the blank were mostly more negative than the measured ones.", "threshold_shift_of_all_cells_V": {"mean": -0.311, "standard_error": 0.077, "cells": 128, "mean_from_the_stack_with_no_layer": -0.047}, "r2SCAN": {"vacuum_step_hafnia_less_silica_eV": -1.841, "slab_gap_eV": 4.303, "highest_filled_state_shares": {"O": 0.95, "Si": 0.03, "Hf": 0.0, "B": 0.01, "Pm": 0.02}, "lowest_empty_state_shares": {"O": 0.4, "Si": 0.0, "Hf": 0.6, "B": 0.0, "Pm": 0.0}, "threshold_shift_V": 0.223, "largest_force_left_eV_per_angstrom": 0.093, "dopants": {"B": {"effective_coordination_number": 2.96, "oxygen_bond_angstrom": 1.367, "share_of_its_oxygens_on_Si": 0.61, "share_of_its_oxygens_on_Hf": 0.39}, "Pm": {"effective_coordination_number": 5.79, "oxygen_bond_angstrom": 2.452, "share_of_its_oxygens_on_Si": 0.46, "share_of_its_oxygens_on_Hf": 0.54}}, "Si_O_Si_bridges": 40, "oxygens_on_one_Si": 16, "O_O_bonds": 0}, "structure_from_the_learned_potentials": {"cell_angstrom": [10.5, 10.5, 29.0], "elements": "O O O O O O Si Si O Si Si O Si Si O O O Si O O O O O Si O Si O O O O O O Si O O Si Si Si O Si O O O O Si O O O Si O O Si Si Si O Si O O O Si O Si O O O Si O O O Si O O O Hf O Hf O O Hf O O O O O Hf Hf O O O O O O Hf O Hf O O O O Hf O O O O O O Hf Hf Hf Hf O O Hf O O O Hf Hf O O O Hf O O O Hf Hf Hf O Hf O O O Hf Hf O O Hf O O O O O Hf O B B B B Pm O O O O O O Pm O B O O B O O", "tags": "01001011010111000000111110000110010111011001010100001110001000111111111121122112221212221211211211112221111212112222212221212222212112111211211111111111111111111111", "positions_angstrom": [[6.141, 8.973, 7.454], [9.06, 3.85, 13.297], [9.391, 1.949, 9.214], [10.166, 5.298, 6.408], [1.038, 7.61, 9.86], [6.963, 2.756, 8.567], [8.338, 3.215, 9.346], [2.234, 4.436, 14.635], [1.742, 6.793, 5.636], [5.054, 8.726, 10.39], [8.683, 5.002, 7.014], [8.936, 0.339, 11.291], [9.525, 4.109, 14.824], [5.614, 9.429, 13.083], [5.403, 3.307, 6.609], [3.148, 7.397, 7.813], [1.824, 9.548, 8.137], [3.17, 6.574, 6.408], [3.683, 3.306, 8.587], [4.172, 9.455, 9.204], [7.369, 1.823, 12.785], [9.418, 0.577, 13.879], [6.707, 8.481, 10.573], [3.545, 3.436, 10.252], [4.542, 7.174, 10.38], [0.199, 6.823, 6.158], [8.494, 9.266, 6.73], [4.538, 7.1, 5.68], [6.724, 8.22, 5.159], [1.117, 9.694, 14.336], [0.647, 4.247, 14.916], [7.877, 6.436, 6.793], [0.592, 8.653, 8.724], [2.09, 4.133, 10.647], [10.077, 9.801, 9.208], [9.039, 0.415, 9.682], [1.041, 8.195, 13.774], [8.272, 0.472, 12.748], [7.638, 0.006, 8.968], [7.579, 7.209, 11.182], [5.084, 10.398, 14.288], [3.407, 5.007, 6.66], [8.854, 4.558, 8.588], [9.164, 7.266, 10.875], [5.357, 8.448, 6.097], [2.821, 5.692, 15.593], [4.016, 9.436, 6.439], [9.779, 9.762, 16.17], [8.147, 7.855, 5.948], [7.968, 3.675, 6.329], [6.979, 1.038, 6.621], [7.304, 10.127, 7.442], [10.468, 0.097, 15.021], [5.336, 5.788, 10.042], [7.216, 9.777, 13.012], [4.506, 4.257, 7.576], [0.11, 7.644, 7.56], [5.345, 5.358, 8.489], [6.352, 4.073, 12.985], [3.329, 9.028, 7.888], [9.567, 7.525, 5.18], [6.842, 2.643, 6.957], [8.087, 3.492, 10.908], [0.778, 1.337, 15.709], [4.78, 9.679, 11.709], [7.714, 3.425, 12.481], [3.844, 2.206, 11.226], [0.764, 8.315, 12.208], [6.888, 5.938, 10.463], [0.259, 7.168, 11.188], [2.434, 7.486, 14.169], [9.003, 5.599, 15.355], [10.263, 3.56, 23.839], [3.081, 9.084, 17.981], [1.303, 8.316, 18.379], [10.261, 10.25, 22.314], [5.012, 9.132, 22.026], [6.22, 4.161, 16.26], [5.016, 6.481, 19.779], [5.011, 6.41, 21.827], [5.012, 3.88, 22.017], [6.76, 3.561, 23.837], [3.253, 2.478, 19.476], [8.511, 9.135, 22.021], [4.833, 1.162, 19.672], [6.762, 4.999, 22.307], [10.264, 6.366, 23.779], [10.259, 1.117, 23.791], [4.85, 10.106, 18.334], [1.511, 9.13, 22.022], [10.152, 5.187, 20.185], [6.57, 7.876, 19.776], [1.511, 7.658, 23.411], [3.118, 10.482, 20.163], [7.06, 5.903, 16.697], [8.512, 3.885, 22.025], [9.942, 7.59, 19.636], [1.363, 5.15, 18.265], [3.433, 7.728, 19.405], [6.741, 9.279, 18.301], [5.019, 1.159, 21.83], [8.512, 6.413, 21.824], [3.259, 8.806, 23.841], [6.688, 5.257, 20.251], [10.432, 10.491, 20.138], [10.367, 7.064, 16.59], [7.14, 2.59, 16.884], [1.512, 2.411, 23.416], [8.297, 6.455, 19.682], [5.011, 7.659, 23.414], [2.43, 4.524, 12.996], [8.524, 10.12, 18.362], [10.264, 4.997, 22.308], [3.262, 6.364, 23.783], [1.516, 6.407, 21.825], [10.26, 8.808, 23.838], [3.262, 10.244, 22.313], [9.883, 8.582, 17.781], [6.761, 6.367, 23.782], [6.762, 8.808, 23.84], [8.513, 1.165, 21.83], [1.573, 1.348, 19.701], [1.514, 3.878, 22.021], [8.496, 5.121, 18.103], [3.263, 3.558, 23.838], [3.263, 4.996, 22.308], [8.511, 7.663, 23.409], [5.013, 2.413, 23.412], [3.264, 1.116, 23.782], [8.777, 1.074, 19.769], [1.508, 1.158, 21.833], [8.516, 2.467, 18.39], [5.612, 2.405, 18.289], [6.762, 10.25, 22.315], [10.166, 3.938, 18.57], [10.401, 2.531, 20.012], [8.882, 3.09, 15.866], [8.512, 2.412, 23.416], [3.322, 5.3, 20.118], [6.766, 0.265, 20.072], [6.766, 1.118, 23.79], [1.894, 0.38, 17.685], [5.361, 6.022, 17.849], [1.46, 6.603, 19.617], [3.261, 7.944, 16.372], [1.262, 1.408, 16.969], [6.553, 7.128, 13.744], [9.912, 6.675, 15.41], [2.859, 7.077, 15.411], [4.733, 2.556, 13.3], [6.307, 9.541, 16.269], [7.941, 7.618, 17.724], [0.749, 5.729, 11.758], [3.219, 3.273, 15.165], [6.645, 6.718, 15.008], [6.288, 1.339, 15.616], [3.692, 4.045, 17.689], [1.112, 2.528, 17.746], [5.924, 0.035, 15.46], [5.439, 7.873, 13.414], [4.606, 4.577, 10.792], [1.757, 4.799, 11.784], [10.293, 7.25, 14.245], [7.512, 6.945, 12.789]]}, "structure_after_r2SCAN": {"cell_angstrom": [10.5, 10.5, 29.0], "elements": "O O O O O O Si Si O Si Si O Si Si O O O Si O O O O O Si O Si O O O O O O Si O O Si Si Si O Si O O O O Si O O O Si O O Si Si Si O Si O O O Si O Si O O O Si O O O Si O O O Hf O Hf O O Hf O O O O O Hf Hf O O O O O O Hf O Hf O O O O Hf O O O O O O Hf Hf Hf Hf O O Hf O O O Hf Hf O O O Hf O O O Hf Hf Hf O Hf O O O Hf Hf O O Hf O O O O O Hf O B B B B Pm O O O O O O Pm O B O O B O O", "tags": "01001011010111000000111110000110010111011001010100001110001000111111111121122112221212221211211211112221111212112222212221212222212112111211211111111111111111111111", "positions_angstrom": [[6.141, 8.973, 7.454], [8.763, 3.619, 13.458], [9.391, 1.949, 9.214], [10.166, 5.298, 6.408], [1.018, 7.601, 9.858], [6.963, 2.756, 8.567], [8.332, 3.218, 9.356], [1.984, 4.445, 14.592], [1.742, 6.793, 5.636], [5.025, 8.727, 10.37], [8.683, 5.002, 7.014], [8.829, 0.304, 11.277], [9.277, 4.105, 14.903], [5.412, 9.494, 13.006], [5.403, 3.307, 6.609], [3.148, 7.397, 7.813], [1.824, 9.548, 8.137], [3.17, 6.574, 6.408], [3.683, 3.306, 8.587], [4.172, 9.455, 9.204], [7.078, 1.782, 12.606], [9.153, 0.663, 13.822], [6.666, 8.498, 10.529], [3.479, 3.449, 10.253], [4.5, 7.187, 10.369], [0.199, 6.823, 6.158], [8.494, 9.266, 6.73], [4.538, 7.1, 5.68], [6.724, 8.22, 5.159], [0.773, 9.671, 14.38], [0.399, 4.261, 14.862], [7.877, 6.436, 6.793], [0.592, 8.653, 8.724], [2.001, 4.137, 10.604], [10.077, 9.801, 9.208], [9.031, 0.413, 9.679], [0.787, 8.207, 13.737], [8.048, 0.482, 12.669], [7.638, 0.006, 8.968], [7.506, 7.219, 11.146], [4.786, 10.497, 14.134], [3.407, 5.007, 6.66], [8.854, 4.558, 8.588], [9.086, 7.253, 10.827], [5.357, 8.448, 6.097], [2.473, 5.721, 15.58], [4.016, 9.436, 6.439], [9.444, 10.075, 16.218], [8.147, 7.855, 5.948], [7.968, 3.675, 6.329], [6.979, 1.038, 6.621], [7.304, 10.127, 7.442], [10.181, 0.196, 14.967], [5.274, 5.796, 10.038], [7.023, 9.789, 13.03], [4.506, 4.257, 7.576], [0.11, 7.644, 7.56], [5.345, 5.358, 8.489], [6.162, 4.079, 12.896], [3.329, 9.028, 7.888], [9.567, 7.525, 5.18], [6.842, 2.643, 6.957], [8.074, 3.509, 10.923], [0.555, 1.466, 15.512], [4.681, 9.745, 11.602], [7.509, 3.379, 12.442], [3.763, 2.26, 11.283], [0.6, 8.357, 12.165], [6.821, 5.927, 10.474], [0.174, 7.173, 11.149], [2.188, 7.523, 14.139], [8.693, 5.606, 15.217], [9.65, 3.612, 23.667], [2.514, 9.151, 17.956], [0.722, 8.387, 18.244], [9.648, 10.302, 22.142], [4.398, 9.184, 21.854], [5.999, 4.277, 15.901], [4.432, 6.503, 19.598], [4.398, 6.462, 21.655], [4.399, 3.932, 21.845], [6.146, 3.613, 23.665], [2.666, 2.547, 19.431], [7.898, 9.187, 21.849], [4.243, 1.265, 19.49], [6.148, 5.051, 22.135], [9.651, 6.418, 23.607], [9.646, 1.169, 23.619], [4.27, 10.223, 18.155], [0.897, 9.182, 21.85], [9.543, 5.23, 19.991], [5.917, 7.94, 19.643], [0.897, 7.71, 23.239], [2.546, 10.523, 19.988], [6.534, 6.024, 16.601], [7.899, 3.937, 21.853], [9.373, 7.678, 19.54], [0.733, 5.266, 18.06], [2.834, 7.772, 19.342], [6.146, 9.389, 18.206], [4.406, 1.211, 21.658], [7.898, 6.464, 21.652], [2.645, 8.858, 23.669], [6.11, 5.314, 20.086], [9.84, 10.542, 19.958], [9.696, 7.314, 16.444], [6.589, 2.733, 16.822], [0.898, 2.463, 23.244], [7.724, 6.536, 19.543], [4.398, 7.711, 23.242], [2.273, 4.505, 12.971], [7.899, 10.288, 18.2], [9.65, 5.049, 22.136], [2.649, 6.415, 23.611], [0.903, 6.459, 21.653], [9.646, 8.859, 23.666], [2.648, 10.296, 22.141], [9.302, 8.755, 17.705], [6.147, 6.419, 23.61], [6.148, 8.86, 23.668], [7.899, 1.217, 21.658], [0.991, 1.407, 19.54], [0.9, 3.93, 21.849], [7.925, 5.262, 17.94], [2.649, 3.61, 23.666], [2.649, 5.048, 22.136], [7.897, 7.714, 23.237], [4.4, 2.465, 23.24], [2.651, 1.168, 23.61], [8.182, 1.176, 19.629], [0.894, 1.21, 21.661], [7.726, 2.688, 18.476], [4.938, 2.536, 18.034], [6.148, 10.302, 22.143], [9.556, 3.989, 18.275], [9.83, 2.572, 19.717], [8.752, 3.263, 16.195], [7.899, 2.464, 23.244], [2.73, 5.307, 19.906], [6.149, 0.351, 19.918], [6.153, 1.17, 23.618], [1.389, 0.476, 17.583], [4.784, 5.957, 17.685], [0.811, 6.674, 19.461], [2.846, 7.974, 16.39], [0.896, 1.534, 16.816], [6.387, 7.258, 13.658], [9.487, 6.744, 15.268], [2.526, 7.106, 15.403], [4.546, 2.639, 13.345], [5.864, 9.685, 16.178], [7.374, 7.754, 17.68], [0.645, 5.732, 11.718], [2.966, 3.31, 15.178], [6.475, 6.998, 14.961], [5.962, 1.467, 15.438], [2.934, 4.127, 17.7], [0.746, 2.676, 17.57], [5.565, 0.16, 15.328], [5.239, 7.923, 13.27], [4.488, 4.628, 10.778], [1.643, 4.793, 11.736], [10.061, 7.214, 14.132], [7.38, 7.02, 12.757]]}, "notes_on_the_results": {"known_limit": "Where our DFT code holds a lanthanide's 4f shell in the core, it uses pslibrary's PAW files with an added f projector. That projector was set by agreement with VASP, so a repeat in VASP isn't wholly independent. "}, "run_times": ["melt and quench of 2 cells with the learned potential PET-MAD, 64 runs (164 atoms): 3,337 to 7,454 s each on 4 vCPUs (AMD EPYC).", "r²SCAN relaxation in our DFT code, 128 runs (164 atoms): 127 to 736 s each on 16 vCPUs (AMD EPYC, Intel Xeon).", "HSE06 single point in our DFT code, 4 runs (164 atoms): 388 to 731 s each on 16 vCPUs (AMD EPYC, Intel Xeon)."]}